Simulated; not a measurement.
{"series": "H going under CoSi(100)", "what_changes": "the coverage", "about": "These values are gathered from the members' own records, and the series may have further members that aren't given here. A pair of members is compared in the methods that have both. The methods disagree on it if two put it in opposite orders, each by more than any stated margin, and it's otherwise too close to tell if one is within that margin. Signs are counted likewise. A percentage is null where the mean size is within the margin. Agreement between methods doesn't show that they're right.", "quantities": [{"quantity": "the shallow state's energy over that on the face, in eV", "methods_and_checks": ["Plane-wave PAW DFT in VASP 6.6.1, with its usual datasets at 450 eV. rev-vdW-DF2 made the structures, from the proposals of the learned potential PET-MAD. RPBE, BEEF-vdW and r²SCAN+rVV10 are single points on those, with all lengths scaled to each one's own lattice. The face is an ideal one, in a small cell with no other defect, and energies are electronic unless they say otherwise. The shallow zone is the first 2 to 3 Å under the face, and the deep one the next as many. The values are for one atom going under, while any others stay on the face. Our check against measurements, mostly quoted ones, had only lone atoms in pure metals, with no halogen and only two on a lattice site. It added the interstitials' zero-point energies. For the deepest H's energy against the enthalpy of solution in the bulk, in 14 cases (H), rev-vdW-DF2 was off by a mean 0.11 eV (24% of their mean size), and by 21% in the changes between them, which met our mark. The first figure is 42% in RPBE, 52% in BEEF-vdW and 23% in r²SCAN+rVV10. For the face's state against the deepest, beside the enthalpy of segregation, in 15 cases (C, S, Si and H), rev-vdW-DF2 was off by a mean 0.29 eV (23% of their mean size), and by 56% in the changes between them, which missed our mark. The first figure is 25% in RPBE, 25% in BEEF-vdW and 30% in r²SCAN+rVV10. Those on a lattice site were off by 0.70 eV (50%) and 0.75 eV (79%), against measurements that we had marked beforehand as weak. For the barriers against measured ones, most of which are of diffusion in the bulk and were set beside the inner hop's, in 15 cases (C, H, N and O), rev-vdW-DF2 was off by a mean 0.24 eV (18% of their mean size), and by 34% in the changes between them, which missed our mark. The first figure is 17% in RPBE, 19% in BEEF-vdW and 19% in r²SCAN+rVV10."], "members": [{"member": "1.3 on each nm²", "note": "The clean slab may be a magnet, as its test with spin gave no usable energy.", "rev-vdW-DF2": 0.84, "RPBE": 0.85, "BEEF-vdW": 0.91, "r²SCAN+rVV10": 0.95}, {"member": "10.3 on each nm²", "note": "The clean slab may be a magnet, as its test with spin gave no usable energy. The state on the face isn't the lowest that was found. A structure with two guests bonded lies 0.23 eV lower, in rev-vdW-DF2 on the structures' mesh, and such structures weren't sought for themselves. The shallow state isn't the lowest that was found. A structure with two guests bonded lies 0.25 eV lower, in rev-vdW-DF2 on the structures' mesh, and such structures weren't sought for themselves. The deep state isn't the lowest that was found. A structure with two guests bonded lies 0.29 eV lower, in rev-vdW-DF2 on the structures' mesh, and such structures weren't sought for themselves. The top before the shallow state is mainly a motion of other atoms than the one that goes in, so its prefactors are rough. The top before the deep state has a minimum on its outer side that lies 0.24 eV under that side's state, so the barrier from there is that much higher. The top before the deep state has a minimum on its inner side that lies 0.29 eV under that side's state, so the barrier from there is that much higher.", "rev-vdW-DF2": 0.92, "RPBE": 0.9, "BEEF-vdW": 0.92, "r²SCAN+rVV10": 1.08}], "agreement": {"margin": 0.05, "all methods": {"on_each_member's_sign": {"agree": 2, "disagree": 0}, "on_each_pair's_order": {"agree": 0, "disagree": 0, "too_close_to_tell": 1}}, "RPBE against rev-vdW-DF2": {"on_each_member's_sign": {"agree": 2, "disagree": 0}, "on_each_pair's_order": {"agree": 0, "disagree": 0, "too_close_to_tell": 1}, "mean_difference": -0.005, "mean_absolute_difference_as_percent_of_the_mean_size": 1.7, "mean_absolute_difference_in_changes_between_members_as_percent_of_their_mean_size": 37.5}, "BEEF-vdW against rev-vdW-DF2": {"on_each_member's_sign": {"agree": 2, "disagree": 0}, "on_each_pair's_order": {"agree": 0, "disagree": 0, "too_close_to_tell": 1}, "mean_difference": 0.035, "mean_absolute_difference_as_percent_of_the_mean_size": 4.0, "mean_absolute_difference_in_changes_between_members_as_percent_of_their_mean_size": 87.5}, "r²SCAN+rVV10 against rev-vdW-DF2": {"on_each_member's_sign": {"agree": 2, "disagree": 0}, "on_each_pair's_order": {"agree": 1, "disagree": 0}, "mean_difference": 0.135, "mean_absolute_difference_as_percent_of_the_mean_size": 15.3, "mean_absolute_difference_in_changes_between_members_as_percent_of_their_mean_size": 62.5}}}, {"quantity": "the deep state's energy over that on the face, in eV", "methods_and_checks": ["Plane-wave PAW DFT in VASP 6.6.1, with its usual datasets at 450 eV. rev-vdW-DF2 made the structures, from the proposals of the learned potential PET-MAD. RPBE, BEEF-vdW and r²SCAN+rVV10 are single points on those, with all lengths scaled to each one's own lattice. The face is an ideal one, in a small cell with no other defect, and energies are electronic unless they say otherwise. The shallow zone is the first 2 to 3 Å under the face, and the deep one the next as many. The values are for one atom going under, while any others stay on the face. Our check against measurements, mostly quoted ones, had only lone atoms in pure metals, with no halogen and only two on a lattice site. It added the interstitials' zero-point energies. For the deepest H's energy against the enthalpy of solution in the bulk, in 14 cases (H), rev-vdW-DF2 was off by a mean 0.11 eV (24% of their mean size), and by 21% in the changes between them, which met our mark. The first figure is 42% in RPBE, 52% in BEEF-vdW and 23% in r²SCAN+rVV10. For the face's state against the deepest, beside the enthalpy of segregation, in 15 cases (C, S, Si and H), rev-vdW-DF2 was off by a mean 0.29 eV (23% of their mean size), and by 56% in the changes between them, which missed our mark. The first figure is 25% in RPBE, 25% in BEEF-vdW and 30% in r²SCAN+rVV10. Those on a lattice site were off by 0.70 eV (50%) and 0.75 eV (79%), against measurements that we had marked beforehand as weak. For the barriers against measured ones, most of which are of diffusion in the bulk and were set beside the inner hop's, in 15 cases (C, H, N and O), rev-vdW-DF2 was off by a mean 0.24 eV (18% of their mean size), and by 34% in the changes between them, which missed our mark. The first figure is 17% in RPBE, 19% in BEEF-vdW and 19% in r²SCAN+rVV10."], "members": [{"member": "1.3 on each nm²", "note": "The clean slab may be a magnet, as its test with spin gave no usable energy.", "rev-vdW-DF2": 1.0, "RPBE": 0.99, "BEEF-vdW": 1.06, "r²SCAN+rVV10": 1.12}, {"member": "10.3 on each nm²", "note": "The clean slab may be a magnet, as its test with spin gave no usable energy. The state on the face isn't the lowest that was found. A structure with two guests bonded lies 0.23 eV lower, in rev-vdW-DF2 on the structures' mesh, and such structures weren't sought for themselves. The shallow state isn't the lowest that was found. A structure with two guests bonded lies 0.25 eV lower, in rev-vdW-DF2 on the structures' mesh, and such structures weren't sought for themselves. The deep state isn't the lowest that was found. A structure with two guests bonded lies 0.29 eV lower, in rev-vdW-DF2 on the structures' mesh, and such structures weren't sought for themselves. The top before the shallow state is mainly a motion of other atoms than the one that goes in, so its prefactors are rough. The top before the deep state has a minimum on its outer side that lies 0.24 eV under that side's state, so the barrier from there is that much higher. The top before the deep state has a minimum on its inner side that lies 0.29 eV under that side's state, so the barrier from there is that much higher.", "rev-vdW-DF2": 1.08, "RPBE": 1.05, "BEEF-vdW": 1.07, "r²SCAN+rVV10": 1.25}], "agreement": {"margin": 0.05, "all methods": {"on_each_member's_sign": {"agree": 2, "disagree": 0}, "on_each_pair's_order": {"agree": 0, "disagree": 0, "too_close_to_tell": 1}}, "RPBE against rev-vdW-DF2": {"on_each_member's_sign": {"agree": 2, "disagree": 0}, "on_each_pair's_order": {"agree": 1, "disagree": 0}, "mean_difference": -0.02, "mean_absolute_difference_as_percent_of_the_mean_size": 1.9, "mean_absolute_difference_in_changes_between_members_as_percent_of_their_mean_size": 25.0}, "BEEF-vdW against rev-vdW-DF2": {"on_each_member's_sign": {"agree": 2, "disagree": 0}, "on_each_pair's_order": {"agree": 0, "disagree": 0, "too_close_to_tell": 1}, "mean_difference": 0.025, "mean_absolute_difference_as_percent_of_the_mean_size": 3.4, "mean_absolute_difference_in_changes_between_members_as_percent_of_their_mean_size": 87.5}, "r²SCAN+rVV10 against rev-vdW-DF2": {"on_each_member's_sign": {"agree": 2, "disagree": 0}, "on_each_pair's_order": {"agree": 1, "disagree": 0}, "mean_difference": 0.145, "mean_absolute_difference_as_percent_of_the_mean_size": 13.9, "mean_absolute_difference_in_changes_between_members_as_percent_of_their_mean_size": 62.5}}}, {"quantity": "the barrier from the face to the shallow state, in eV", "methods_and_checks": ["Plane-wave PAW DFT in VASP 6.6.1, with its usual datasets at 450 eV. rev-vdW-DF2 made the structures, from the proposals of the learned potential PET-MAD. RPBE, BEEF-vdW and r²SCAN+rVV10 are single points on those, with all lengths scaled to each one's own lattice. The face is an ideal one, in a small cell with no other defect, and energies are electronic unless they say otherwise. The shallow zone is the first 2 to 3 Å under the face, and the deep one the next as many. The values are for one atom going under, while any others stay on the face. Our check against measurements, mostly quoted ones, had only lone atoms in pure metals, with no halogen and only two on a lattice site. It added the interstitials' zero-point energies. For the deepest H's energy against the enthalpy of solution in the bulk, in 14 cases (H), rev-vdW-DF2 was off by a mean 0.11 eV (24% of their mean size), and by 21% in the changes between them, which met our mark. The first figure is 42% in RPBE, 52% in BEEF-vdW and 23% in r²SCAN+rVV10. For the face's state against the deepest, beside the enthalpy of segregation, in 15 cases (C, S, Si and H), rev-vdW-DF2 was off by a mean 0.29 eV (23% of their mean size), and by 56% in the changes between them, which missed our mark. The first figure is 25% in RPBE, 25% in BEEF-vdW and 30% in r²SCAN+rVV10. Those on a lattice site were off by 0.70 eV (50%) and 0.75 eV (79%), against measurements that we had marked beforehand as weak. For the barriers against measured ones, most of which are of diffusion in the bulk and were set beside the inner hop's, in 15 cases (C, H, N and O), rev-vdW-DF2 was off by a mean 0.24 eV (18% of their mean size), and by 34% in the changes between them, which missed our mark. The first figure is 17% in RPBE, 19% in BEEF-vdW and 19% in r²SCAN+rVV10."], "members": [{"member": "1.3 on each nm²", "note": "The clean slab may be a magnet, as its test with spin gave no usable energy.", "rev-vdW-DF2": 0.98, "RPBE": 0.97, "BEEF-vdW": 1.04, "r²SCAN+rVV10": 1.08}, {"member": "10.3 on each nm²", "note": "The clean slab may be a magnet, as its test with spin gave no usable energy. The state on the face isn't the lowest that was found. A structure with two guests bonded lies 0.23 eV lower, in rev-vdW-DF2 on the structures' mesh, and such structures weren't sought for themselves. The shallow state isn't the lowest that was found. A structure with two guests bonded lies 0.25 eV lower, in rev-vdW-DF2 on the structures' mesh, and such structures weren't sought for themselves. The deep state isn't the lowest that was found. A structure with two guests bonded lies 0.29 eV lower, in rev-vdW-DF2 on the structures' mesh, and such structures weren't sought for themselves. The top before the shallow state is mainly a motion of other atoms than the one that goes in, so its prefactors are rough. The top before the deep state has a minimum on its outer side that lies 0.24 eV under that side's state, so the barrier from there is that much higher. The top before the deep state has a minimum on its inner side that lies 0.29 eV under that side's state, so the barrier from there is that much higher.", "rev-vdW-DF2": 0.94, "RPBE": 0.91, "BEEF-vdW": 0.95, "r²SCAN+rVV10": 1.1}], "agreement": {"margin": 0.05, "all methods": {"on_each_member's_sign": {"agree": 2, "disagree": 0}, "on_each_pair's_order": {"agree": 0, "disagree": 0, "too_close_to_tell": 1}}, "RPBE against rev-vdW-DF2": {"on_each_member's_sign": {"agree": 2, "disagree": 0}, "on_each_pair's_order": {"agree": 0, "disagree": 0, "too_close_to_tell": 1}, "mean_difference": -0.02, "mean_absolute_difference_as_percent_of_the_mean_size": 2.1, "mean_absolute_difference_in_changes_between_members_as_percent_of_their_mean_size": null}, "BEEF-vdW against rev-vdW-DF2": {"on_each_member's_sign": {"agree": 2, "disagree": 0}, "on_each_pair's_order": {"agree": 0, "disagree": 0, "too_close_to_tell": 1}, "mean_difference": 0.035, "mean_absolute_difference_as_percent_of_the_mean_size": 3.6, "mean_absolute_difference_in_changes_between_members_as_percent_of_their_mean_size": null}, "r²SCAN+rVV10 against rev-vdW-DF2": {"on_each_member's_sign": {"agree": 2, "disagree": 0}, "on_each_pair's_order": {"agree": 0, "disagree": 0, "too_close_to_tell": 1}, "mean_difference": 0.13, "mean_absolute_difference_as_percent_of_the_mean_size": 13.5, "mean_absolute_difference_in_changes_between_members_as_percent_of_their_mean_size": null}}}]}